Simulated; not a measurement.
{"formula": "EuAsO4", "space_group": "I4_1/amd", "property": "relaxed structure and formation energy", "method": {"name": "r²SCAN", "program": "dft", "known_error": "On oxides and halides in our tests, it missed measured formation enthalpies by 0.07 eV per atom and volumes by 1% on average. Its competing phases and elements may have used any of our builds. Put on one zero, their energies agreed within 0.13 meV per atom in nine of ten, but about one magnetic run in fifty ended in another state."}, "notes": ["The hull is built from a list of measured and predicted phases of these elements, in the same method. Most of those were relaxed by a learned potential and then loosely by DFT, which in a few left the potential's cell as it was.", "A real form can lie above another if it is made at high pressure or temperature. DFT can also misrank two forms, as r²SCAN puts rutile above anatase, and hcp Co above bcc.", "r²SCAN puts Eu's filled 4f levels too high, which narrows the gap of a compound of divalent Eu or closes it, and its volume can be 5% too small. It also binds trivalent Eu too weakly, by about 0.6 eV for each Eu atom beyond its usual error, in our test against measurement.", "Beside the open 4f shell of trivalent Ce, Eu or Yb, the gap in r²SCAN usually opens at the 4f levels, and was 4 to 8 times too narrow in our tests on five oxides.", "r²SCAN can choose the wrong magnetic order, or give one to a crystal that really has none."], "caution": "Some of these results are doubtful; see the notes after them.", "structure": {"origin_choice": 2, "cell": {"a": 7.195, "c": 6.379}, "sites": [["Eu", "4a", 0, 0.75, 0.125], ["As", "4b", 0, 0.25, 0.375], ["O", "16h", 0, 0.0706, 0.2042]], "relaxed_in": "r²SCAN", "before_relaxation": {"source": "a measured one from the Crystallography Open Database", "space_group": "I4_1/amd", "origin_choice": 2, "cell": {"a": 7.162, "c": 6.375}, "sites": [["Eu", "4a", 0, 0.75, 0.125], ["As", "4b", 0, 0.25, 0.375], ["O", "16h", 0, 0.0703, 0.205]]}}, "values": {"formation_energy_eV_per_atom": -2.293, "energy_above_hull_meV_per_atom": 9, "cohesive_energy_eV_per_atom": 5.03, "band_gap_eV": 0.53, "density_g_per_cm3": 5.85, "volume_Å3_per_atom": 13.76, "magnetic_order": "ferromagnetic", "kind_of_order_is_decided_in_this_method": false, "net_moment_μB_per_formula_unit": 6.0, "dimensions_of_bonding": 3, "is_polar": false, "nearest_neighbours_Å": {"As–O": 1.69, "Eu–O": 2.36}, "neighbours": {"Eu": "8 O (4 at 2.36 and 4 at 2.47 Å)", "As": "4 O at 1.69 Å [AsO₄ tetrahedron, angles 100 to 115°]", "O": "1 As at 1.69 Å and 2 Eu at 2.36 and 2.47 Å"}, "shortest_distances_of_other_pairs_Å": {"Eu–Eu": 3.94}, "lowest_mixture_of_other_formulas": [{"formula": "Eu2As2O7", "space_group": "P1", "share_of_atoms": 0.917, "formation_energy_eV_per_atom": -2.333, "structure_is_by_analogy": true}, {"formula": "O2", "space_group": "C2/m", "share_of_atoms": 0.083, "formation_energy_eV_per_atom": -0.028, "structure_is_from": "the Materials Project"}], "energy_above_that_mixture_meV_per_atom": -153}, "measured": ["Measured at 295 K: a = 7.162 Å and c = 6.375 Å (Golbs et al., Zeitschrift für Kristallographie - New Crystal Structures 224, 169, 2009; COD 8103016). The relaxed volume is 1.0% larger. In the measured cell, the relaxed fractional coordinates put every atom within 0.01 Å of its measured place.", "The measured highest Raman-active phonon that isn't an LO mode is 882 cm⁻¹, the highest Raman-active mode, at room temperature, by Raman scattering, on a single crystal (Barros de Oliveira, thesis, 2012).", "Measured: volume 13.62 Å³/atom (295 K, diffraction)."], "notes_on_the_results": {"notes": ["A learned potential took the relaxation's first steps, and DFT finished it. Its relaxation looked for no distortion of lower symmetry, except any that an order of spins or orbitals brings. A separate calculation of its harmonic phonons, in the same method, gave an imaginary mode. That may mean that the crystal would distort at 0 K, but in a metal or a magnet it can also be only an error of that calculation. These values are for the structure as given.", "Through its 8 O, Eu shares edges with 4 Eu and 2 As, and corners with 4 As. Through its 4 O, As shares edges with 2 Eu, and corners with 4 Eu.", "The formation energy is relative to distorted bcc Eu (antiferromagnetic in r²SCAN), black As (not its usual form) and O₂ molecules.", "The crystal lies 9 meV per atom above another structure of this formula, one built by analogy with a form of NdAsO₄, in space group I4_1/a. That structure has a formation energy of −2.302 eV per atom and 12.2 Å³ per atom, and is listed with 12 atoms in its primitive cell. On its own mesh of k-points, that structure's gap is 0.4 eV in r²SCAN (a full calculation may find another magnetic order, and a gap that differs by about 1 eV).", "The relaxed crystal is itself among the listed phases, one from the Materials Project, and the Materials Project or the COD lists a sample in its space group.", "Its Eu has a moment of about 6 μB, which marks it as trivalent, or nearly so. The real trivalent ion has no moment in its ground state, since its orbital moment, which is left out here, cancels its spin. r²SCAN also puts its one empty majority-spin 4f level at or just above the Fermi level, which closes any real gap or makes it far too narrow.", "The magnetic order is undecided, since an order that lay near or below parallel spins in rougher runs has no final run on this structure.", "A distortion to a lower symmetry shifts atoms by up to 0.01 Å, which is averaged out in the structure that is given.", "Whether the band gap is direct is left open, since the calculated cell, of 48 atoms, is nearly 4 copies of a smaller one, whose bands it folds together.", "The bands are those of the cell of 48 atoms that gives the energy. It is made of copies or near copies of a smaller one, of 12 atoms, but a fresh run in that ended 2.9 meV per atom higher, with a gap of 0.46 eV on its own k-mesh. Such a difference can come from another state of the electrons, from a slight distortion that is lost, or from the k-mesh.", "A further start on the same structure and k-points, with the DFT code's light search for a lower state, ended at the same energy, as far as two builds can be compared. That search tries few states, and is no full test of this one's stability, so there may be a lower one, with other bands."]}, "run_times": {"relaxation_and_ground_state": ["r²SCAN single point, 8 runs (12 atoms, spin-polarised): from 19 s (4×4×4 k-mesh) to 80 s (5×5×5 k-mesh, light settings) on 4 vCPUs (AMD EPYC), summing to 5.2 min.", "r²SCAN single point, 2 runs (spin-polarised): 25 s (12 atoms, 8×8×8 k-mesh) and 5.7 min (48 atoms, 64 k-points, light settings) on 16 vCPUs (AMD EPYC).", "r²SCAN relaxation (12 atoms, 6×6×6 k-mesh, spin-polarised, 6 steps): 41 s on 16 vCPUs (AMD EPYC).", "r²SCAN single point, 11 runs (spin-polarised): from 10 s (24 atoms, 96 k-points, light settings) to 81 s (48 atoms, 4×4×4 k-mesh) on 16 vCPUs (AMD EPYC), summing to 6.2 min.", "r²SCAN single point, 3 runs (12 atoms, spin-polarised): from 16 s (5×5×5 k-mesh, light settings) to 22 s (6×6×6 k-mesh) on 4 vCPUs (AMD EPYC), summing to 55 s.", "r²SCAN relaxation, 6 runs (spin-polarised): from 24 s (24 atoms, 63 k-points, 6 steps) to 2.7 min (48 atoms, 4×4×4 k-mesh, 5 steps) on 16 vCPUs (AMD EPYC), summing to 8.5 min.", "r²SCAN single point with band energies, 2 runs (48 atoms, 4×4×4 k-mesh, spin-polarised): 2.6 min (bands at 22 k-points) and 6.0 min (bands at 64 k-points) on 16 vCPUs (Intel Xeon).", "r²SCAN single point with a light search for a lower state (48 atoms, 4×4×4 k-mesh, spin-polarised): 38 min on 32 vCPUs (Intel Xeon).", "Together these used 29 vCPU-hours."]}}